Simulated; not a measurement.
{"fragment": "MeCpH", "formula": "C6H8", "abbreviations": {"MeCpH": "1-methylcyclopentadiene, C6H8"}, "face": "Ir(100)", "about": "Part of a network of reactions for the thermal atomic layer deposition of Ir on itself. The slab was cut from the crystal at rev-vdW-DF2's lattice (a = 3.859 Å), and is 7.7 Å thick, with its lowest 60% of atoms held. In rev-vdW-DF2 its surface energy is 22% above that of the lowest face that was tried, (111). In rev-vdW-DF2's tests of this slab with Cl, CO and an adatom, a finer k-mesh than the energies' moved an energy of adsorption by up to 0.009 eV (0.5%), a wider cell (where the site was the same) by 0.02 eV (0.9%), and more held layers by 0.06 eV (3.3%), where the percentages are of those energies' mean size. This face is as it was cut. A real clean Ir(100) takes on a denser, nearly hexagonal top layer, which many adsorbates undo, and which wasn't calculated.", "method": "Plane-wave PAW DFT. rev-vdW-DF2 made the structures and vibrations, from starts that learned potentials proposed, and r²SCAN+rVV10, optB88-vdW and RPBE are single points on those structures. optB88-vdW is close kin to rev-vdW-DF2, so their agreement shows little, and RPBE has no dispersion, so it binds large fragments too weakly. A star marks what is adsorbed. Each fragment is alone in its cell on a clean face, where a film that grows is crowded and rough. Energies are electronic, with no zero-point energy unless they say so. The slab is Ir80, with its lowest 48 atoms held, in a cell of 1.19 nm² by 25 Å, with a dipole correction. Its k-mesh is 2×2 shifted for structures and 3×3 shifted for energies, which are extrapolated from a Gaussian smearing of 0.2 eV. Each energy had a search for lower electronic states. rev-vdW-DF2's also tested for a magnet, and the other methods have spin only where it found one. Free molecules and solids were relaxed in rev-vdW-DF2 too, in cells and meshes of their own, and each method has one cutoff for them and the slab. Atoms count as bonded within 1.22 times the sum of their covalent radii plus 0.1 Å, and hollows of different stacking aren't told apart. Wavenumbers are with the slab held still, so by the reduced mass the stretch of a bond to one of its atoms is too low, by up to about half where that atom is much the lighter.", "search": "The learned potential PET-MAD relaxed 112 starts, which were made by docking it at random sites. It then tried 96 changes to the lowest. Another learned potential relaxed 144 more starts. DFT relaxed 3 of the proposed structures.", "known_errors": ["Against 9 binding energies of H, O and small molecules on Ru, Rh and Ir, derived from measurements, the mean absolute error was 0.33 eV (29% of the mean size) in rev-vdW-DF2, 0.49 (43%) in r²SCAN+rVV10, 0.33 (29%) in optB88-vdW and 0.29 (25%) in RPBE. In rev-vdW-DF2, all of them were too strong. RPBE's error is mostly that of NH₃ and two alkanes, which it binds too weakly or not at all. In rev-vdW-DF2, 7 differences between them of over 0.2 eV (0.61 on average) were 25% off, and 100% had the right sign. So rev-vdW-DF2 missed our pass mark (0.2 eV and 25%, with differences under 50% off and 85% right in sign). Trends between faces are barely tested. No measured case had a halogen, a precursor or a large ligand, or was on Mo or a compound.", "A random 75 early fragments were searched again, about three times as hard and from another seed. In rev-vdW-DF2 that found a state over 0.1 eV lower (3% of a mean formation energy) in 6 of them, by at most 0.8 eV. The larger ones among them had had about 50 to 65 starts on PET-MAD, where later ones have 112."], "first_starts_that_became_something_else_on_PET-MAD": {"cyclo[C(CH3)CCHCHCH2]* + H*": 9, "cyclo[C(CH3)CH2CHCCH]* + H*": 7, "cyclo[C(CH3)CH2CCHCH]* + H*": 2, "(MeCp)* + H*": 1, "others": 1}, "adsorption_energy_eV": {"reaction": "MeCpH(g) → MeCpH*", "rev-vdW-DF2": -3.09, "r²SCAN+rVV10": -3.5, "optB88-vdW": -2.96, "RPBE": -1.39, "range": "2.11 eV, 77% of their mean size (0.54 eV without RPBE)", "signs": "agree"}, "formation_energy_eV": {"reaction": "6 CH4(g) → MeCpH* + 8 H2(g)", "rev-vdW-DF2": 3.38, "r²SCAN+rVV10": 3.81, "optB88-vdW": 3.49, "RPBE": 5.74, "range": "2.36 eV, 57% of their mean size (0.43 eV without RPBE)", "signs": "agree"}, "desorption": {"about": "Whole, by detailed balance with an ideal gas, assuming that every collision sticks with no barrier, on 15 sites a nm². It may react sooner. The adsorbate's atoms vibrate harmonically on a rigid slab, with imaginary modes and those under 50 cm⁻¹ raised to that, which understates the entropy of what is loosely bound.", "°C": [200, 300, 400], "rev-vdW-DF2_zero_point_change_on_adsorbing_eV": 0.01, "free_energy_of_adsorption_at_10_Pa_eV": {"rev-vdW-DF2": [-1.62, -1.31, -1.01], "r²SCAN+rVV10": [-2.03, -1.72, -1.42], "optB88-vdW": [-1.49, -1.18, -0.88], "RPBE": [0.08, 0.39, 0.69]}, "log10_rate_constant_per_s": {"rev-vdW-DF2": [-13.3, -7.6, -3.7], "r²SCAN+rVV10": [-17.6, -11.2, -6.7], "optB88-vdW": [-11.9, -6.5, -2.7], "RPBE": [4.8, 7.3, 9.0], "range": [22.4, 18.5, 15.7], "range_without_RPBE": [5.7, 4.7, 4.0]}}, "in_rev-vdW-DF2": {"bonded": "C to 1 Ir (×4)", "bonds_to_the_slab_Å": {"C5–Ir(s)": [2.17], "C6–Ir(s)": [2.16], "C8–Ir(s)": [2.16], "C10–Ir(s)": [2.14]}, "own_bonds_Å": {"C1–C5": 1.51, "C5–C6": 1.51, "C6–C8": 1.5, "C8–C10": 1.5, "C5–C12": 1.53, "C10–C12": 1.52}, "bader_charge_e": -0.16, "bader_charges_e": {"C1": 0.02, "C5": -0.08, "C6": -0.11, "C8": -0.11, "C10": -0.1, "C12": 0.04}, "work_function_eV": {"clean": 5.81, "with_it": 4.99}, "d_band_centre_of_the_bonded_atoms_when_clean_eV": -2.02, "largest_move_of_a_slab_atom_Å": 0.06, "wavenumbers_cm-1": "101 129 145 221 239 300 323 392 447 527 577 615 707 786 834 866 884 907 924 949 983 993 1018 1085 1115 1145 1194 1203 1232 1277 1343 1406 1413 1421 2814 2880 2931 2958 2973 2977 2999 3007", "poses_and_their_eV_above_it_on_the_structures_mesh": [["C to 1 Ir (×4)", 0.0], ["C to 1 Ir (×4); H to 1 Ir", 0.19], ["C to 1 Ir (×2); C to 2 Ir (×2)", 0.31]], "structure_Å": "C1 0.00 0.00 2.91; H2 -0.33 -0.13 3.96; H3 -0.57 0.85 2.48; H4 1.07 0.27 2.92; C5 -0.24 -1.28 2.14; C6 -1.68 -1.72 2.00; H7 -2.41 -1.23 2.66; C8 -1.70 -3.23 1.99; H9 -2.43 -3.71 2.65; C10 -0.27 -3.68 2.09; H11 -0.12 -4.66 2.55; C12 0.49 -2.51 2.71; H13 0.33 -2.53 3.81; H14 1.57 -2.51 2.53; Ir(s) 0.31 -1.12 0.05; Ir(s) -2.39 -1.14 0.04; Ir(s) -2.39 -3.85 0.04; Ir(s) 0.31 -3.88 0.04"}, "run_times": ["a search for a fragment's poses with the learned potential PET-MAD (94 atoms): 916 s on 16 vCPUs (AMD EPYC).", "relaxations with a learned potential, and not DFT (94 atoms): 14 s on one shared H100.", "rev-vdW-DF2 relaxation of a slab, 4 runs (80 to 94 atoms): 58 to 311 s each on 16 vCPUs (Intel Xeon).", "rev-vdW-DF2 single point on a slab, with a search for lower electronic states, 3 runs (80 to 94 atoms): 29 to 896 s each on 16 vCPUs (AMD EPYC, Intel Xeon).", "r²SCAN+rVV10 single point on a slab, with a search for lower electronic states, 2 runs (80 to 94 atoms): 193 to 690 s each on 16 vCPUs (AMD EPYC, Intel Xeon).", "optB88-vdW single point on a slab, with a search for lower electronic states, 2 runs (80 to 94 atoms): 49 to 85 s each on 16 vCPUs (AMD EPYC).", "RPBE single point on a slab, with a search for lower electronic states, 2 runs (80 to 94 atoms): 56 to 113 s each on 16 vCPUs (AMD EPYC, Intel Xeon).", "rev-vdW-DF2 force constants of an adsorbate by finite differences in the DFT code, 3 runs (94 atoms): 569 to 705 s each on 16 vCPUs (AMD EPYC)."]}